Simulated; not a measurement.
{"formula": "Cu2CdGeTe2Se2", "space_group": "C2", "property": "point defect", "of": {"defect": "In on Cd's site"}, "method": {"name": "r²SCAN+rVV10 supercell at one k-point, searched from several starting structures in PBEsol, corrected for its size, and set against HSE06's band edges", "program": "VASP 6.6.1, with our DFT code for the band edges and the permittivity, and pydefect 0.10.1 for the correction"}, "notes": ["The remaining notes are on the crystal's structure and ground state.", "The ground state's two gaps alone don't show whether spin–orbit coupling has inverted the bands.", "r²SCAN+rVV10 puts Cu's and Ag's filled d levels too high, so such a compound's gap is typically 0.6 to 1.1 eV too narrow, and can close."], "caution": "Some of these results are doubtful; see the notes after them.", "structure": {"cell": {"a": 12.835, "b": 5.953, "c": 5.943, "beta": 116.65}, "sites": [["Cu", "4c", 0.2498, 0, 0.2764], ["Cd", "2a", 0, 0.4912, 0], ["Ge", "2b", 0, 0.0285, 0.5], ["Te", "4c", 0.1401, 0.7749, 0.8708], ["Se", "4c", 0.1336, 0.2421, 0.3976]], "relaxed_in": "r²SCAN+rVV10", "starting_structure": "a calculated one from the Open Quantum Materials Database"}, "values": {"host_band_gap_eV": 0.79, "stable_charges": [1, 0], "transition_levels": [{"charges": "+1/0", "above_valence_band_eV": 0.78, "below_conduction_band_eV": 0.01, "kind": "shallow donor"}], "formation_energy_with_fermi_level_at_valence_band_top_eV": {"+1": -0.04, "0": 0.74}, "formation_energy_with_fermi_level_in_mid_gap_eV": 0.36, "growth_for_these_energies": {"favours_the_defect": "most", "chemical_potentials_from_elements_at_0_K_eV": {"In": -1.07, "Cd": -0.95}, "in_equilibrium_with": ["the phases into which the crystal would decompose, in its place", "elemental Ge", "solid CdSe from the Materials Project", "solid GeTe from Alexandria", "solid Cu₅Ge₂Se₇ (structure by analogy)", "solid Cu₃GeTe₄ (structure by analogy)", "solid InGeSe₃ from OQMD"]}}, "ground_state": {"method": "r²SCAN+rVV10", "program": "our DFT code", "energy_above_hull_meV_per_atom": 21, "magnetic_order": "none"}, "notes_on_the_results": {"notes": ["Charges from +1 to −1 were calculated, in a supercell of 48 atoms whose images lie 11.0 Å apart. There, at one mean-value k-point, away from Γ, VASP relaxed ten defect structures with PBEsol, and then, with r²SCAN+rVV10, the best at each charge that the defect held. A relaxation stops, often at its first step in the second functional, once it is predicted to gain under 4 meV more in the first or 8 meV in the second, and that gain is counted. One that runs out of steps may have up to 50 meV left. The size correction (after Kumagai and Oba) uses a static permittivity of 12.5 to 13.6 by axis, from our DFT code's perturbation theory with r²SCAN. That functional gives this crystal a direct gap of only 0.20 eV, so the permittivity is a rough one, from a coarse k-mesh that avoids the points of high symmetry.", "Aligned by the mean electrostatic potential, HSE06's valence-band top lies 0.45 eV below r²SCAN+rVV10's, and its conduction-band bottom 0.15 eV above r²SCAN+rVV10's, whose gap is 0.19 eV with the supercell's settings. These values leave out spin–orbit coupling, which narrows the ground state's gap by 0.07 eV. Unless it is said below, a deep level stays put while those edges move, so its depth changes by that edge's shift.", "The level (+1/0) is shallow: no deeper state of its electron was found by a search that began in PBEsol, and a hydrogen-like model with a calculated band mass of 0.09 free-electron masses binds it by under 0.01 eV.", "At a charge of +1, it has 2 Se at 2.64 Å and 2 Te at 2.79 Å, where Cd had 2 Se at 2.66 Å and 2 Te at 2.81 Å.", "These energies put the crystal 21 meV per atom above its competing phases of other formulas, which is within the functional's error, so it is taken as level with them, which narrows the chemical potentials' range or fixes them.", "At a charge of −1 the extra electrons spread widely from each of the search's usual starting structures that settled in PBEsol, whose conduction band lies too low. So four distorted starting structures were relaxed again at a k-point where that band lies 0.06 eV higher. The lowest structure that kept those electrons localised wasn't the best at that charge back at the usual k-point. A DX centre isn't ruled out.", "With the Fermi level less than 0.04 eV above the valence-band top its energy is below zero, so it would form until it had pushed the Fermi level back.", "With so narrow a gap in r²SCAN the bands are far from parabolic, so the band mass is rough, and so is a shallow level's depth. Only the nearest neighbours are listed, so longer bonds may be left out."], "on_the_method": {"known_error": "Twenty donors' levels were 0.15 eV from measured ones on average, but the seven deeper than 0.1 eV were 0.4 off and the worst 1.4; formation energies were 0.5 eV off for Schottky and Frenkel pairs, nearly all in halides, and a like calculation of neutral oxygen vacancies was 0.8 eV off."}}, "run_times": {"this_property": ["Our DFT code, r²SCAN single point, 2 runs (8 atoms): 12 s (48 k-points) and 20 s (200 k-points) on 4 vCPUs (AMD EPYC).", "Our DFT code, r²SCAN single point with band energies (8 atoms, 135 k-points, bands at 179 k-points): 12 s on 16 vCPUs (Intel Xeon).", "Our DFT code, r²SCAN single point with band energies (8 atoms, 135 k-points, bands at 5 k-points): 14 s on 4 vCPUs (AMD EPYC).", "Our DFT code, HSE06 single point with band energies, 2 runs (8 atoms, 75 k-points): 2.1 min (bands at 1 k-point) and 2.5 min (bands at 5 k-points) on 16 vCPUs (AMD EPYC).", "Our DFT code, HSE06 single point (8 atoms, 75 k-points): 99 s on 16 vCPUs (AMD EPYC).", "Our DFT code, r²SCAN single point with band energies (8 atoms, 5×5×5 k-mesh, bands at 4 k-points): 20 s on 4 vCPUs (AMD EPYC).", "Our DFT code, r²SCAN DFPT permittivity and Born charges with their ground state (8 atoms, 42 k-points): 3.2 min on 16 vCPUs (AMD EPYC).", "Our DFT code, r²SCAN DFPT Γ-point phonons with their ground state (8 atoms, 42 k-points): 15 min on 16 vCPUs (AMD EPYC).", "pydefect, finite-size charge corrections, 11 runs: 2 to 3 s each on 4 vCPUs (AMD EPYC), summing to 30 s.", "Its runs, timed or not, include those on the perfect crystal, and any on an element, but not those behind its hull of competing phases."]}}